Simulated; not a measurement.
{"formula": "K3LiCd2H8", "space_group": "P-3m1", "property": "spin–orbit splittings at the band edges", "method": {"name": "r²SCAN with spin–orbit coupling", "program": "dft", "known_error": "In our tests on 11 semiconductors with no atom heavier than tellurium, r²SCAN's split-off energies were typically 5% under the measured ones (in Carrier and Wei, arXiv:cond-mat/0403409), while its gaps are usually too narrow, and its spin splittings have had only one test against measurement (Sakano et al., arXiv:1205.3005)."}, "notes": ["The bands, and so the gap, were made self-consistent with spin–orbit coupling, with no atom moved.", "The crystal has an inversion, which with time reversal keeps every level twofold, so no band's spins are split.", "Coordinates of k are in the reciprocal axes of the conventional cell.", "The remaining notes are on the crystal's structure and ground state.", "The gap in r²SCAN is typically 20 to 30% too narrow, by our tests."], "structure": {"cell": {"a": 5.818, "c": 7.608}, "sites": [["K", "1a", 0, 0, 0], ["K", "2d", "1/3", "2/3", 0.3405], ["Li", "1b", 0, 0, 0.5], ["Cd", "2d", "1/3", "2/3", 0.7725], ["H", "2d", "1/3", "2/3", 0.0043], ["H", "6i", 0.1661, 0.8339, 0.6693]], "relaxed_in": "r²SCAN", "starting_structure": "a calculated one from the Alexandria database"}, "values": {"r²SCAN_gap_without_the_coupling_eV": 4.21, "r²SCAN_gap_with_the_coupling_eV": 4.21, "valence_top_at": "near k = (0.17, 0, 0.04)", "conduction_bottom_at": "K", "valence_spin_splitting_meV": 0, "valence_spin_splitting_coefficient_α_eV_Å": 0, "conduction_spin_splitting_meV": 0, "conduction_spin_splitting_coefficient_α_eV_Å": 0}, "ground_state": {"method": "r²SCAN", "program": "dft", "energy_above_hull_meV_per_atom": 19, "magnetic_order": "none"}, "notes_on_the_results": {"notes": ["Without the coupling, neither edge is a threefold level that lies clear of the other bands, so no split-off energy is given."]}, "run_times": {"this_property": ["r²SCAN+SOC single point with band energies (14 atoms, 48 k-points, with a search for the band edges over many further k-points): 8 s on 16 vCPUs (Intel Xeon)."]}}